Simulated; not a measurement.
{"formula": "TaMnCoAl", "space_group": "F-43m", "property": "large polarons", "method": {"name": "r²SCAN, by Fröhlich's model and Feynman's solution of it, from the band masses, the Born charges and the vibrations at Γ", "program": "dft", "known_error": "In our tests on six simple semiconductors and halides, the electrons' coupling lay within 20% of the value that follows from measurements in five (listed by Devreese, arXiv:cond-mat/0004497) and was half of it in CuCl (whose measured phonon we took from memory), and holes, edges of d or f bands and compounds of Pb, Bi or Po weren't tested."}, "notes": ["Spin–orbit coupling is left out. Where an edge is made of the levels of Ta, other than s levels, it can change that carrier's mass severalfold, and the other values change with the mass.", "Masses are in electron masses, at the polar phonons' energy from each band edge, and α is the Fröhlich coupling. The model leaves out short-range forces, which can trap a carrier whatever its α.", "Here k is in the reciprocal vectors of the cell that is given.", "The remaining notes are on the crystal's structure and ground state.", "r²SCAN puts the magnetic metals Cr, Fe and Co too low in energy beside many of their compounds, so one that has been made can seem unstable, most of all where that element is among its competing phases.", "In an intermetallic compound, boride, carbide or silicide of a transition metal, the gap in r²SCAN can be too wide as well as too narrow."], "caution": "Some of these results are doubtful; see the notes after them.", "values": {"electron_frohlich_coupling": 0.278, "electron_polaron_binding_meV": 11, "electron_polaron_mass_m_e": 1.5, "hole_frohlich_coupling": 0.219, "hole_polaron_binding_meV": 8.7, "hole_polaron_mass_m_e": 0.93, "mean_longitudinal_polar_phonon_meV": 40}, "structure": {"cell": {"a": 5.898}, "sites": [["Ta", "4a", 0, 0, 0], ["Mn", "4c", 0.25, 0.25, 0.25], ["Co", "4d", 0.75, 0.75, 0.75], ["Al", "4b", 0.5, 0.5, 0.5]], "relaxed_in": "r²SCAN", "starting_structure": "a calculated one from the Open Quantum Materials Database"}, "ground_state": {"method": "r²SCAN", "program": "dft", "energy_above_hull_meV_per_atom": 59, "magnetic_order": "none"}, "notes_on_the_results": {"notes": ["ε∞ is 31.48 and ε₀ is 54.1, and 1/ε∞ − 1/ε₀, as a mean over directions, is 0.0133. The longitudinal polar modes that screen most lie between 31 and 47 meV.", "Electrons, at X: the conductivity mass is 1.4, and α uses ⟨√m⟩² = 1.3. Summed over the polar modes, α is 0.28, and with a mean phonon of 40 meV the length √(ħ/2mω) is 8.7 Å. The polaron is bound by 11.0 meV, and its mass is 1.5. Another valley at a point near k = (0.14, 0, 0), 0.10 eV further from the gap, is left out.", "Holes, at Γ: the conductivity mass is 0.90, and α uses ⟨√m⟩² = 0.79, over 3 bands. Summed over the polar modes, α is 0.22, and with a mean phonon of 40 meV the length √(ħ/2mω) is 11.1 Å. The polaron is bound by 8.7 meV, and its mass is 0.93.", "Each band within 0.12 eV of an edge is calculated out to 0.4 Å⁻¹ from it, and interpolated smoothly between the calculated directions. The conductivity mass is from the carriers' mean squared speed in those bands, by Boltzmann's weights. Their kT is set to two fifths of the phonons' energy, so that a parabolic band's current would be carried at that energy.", "For the coupling and the range of masses, a band is taken as a parabola in each direction, which understates α and the polaron's mass where it flattens further out. Where it doesn't reach the phonons' energy, the parabola is fitted where it comes nearest to that, and is rough. In the coupling, a split-off band counts by its Boltzmann factor at 300 K, or is left out if it's over 0.04 eV away and flat in some direction. A polaron's mass is the conductivity mass times the factor that Feynman's whole solution gives for the ellipsoid that best fits its band.", "With so narrow a calculated gap, ε∞ and a light band's mass can be far off, and the polarons' values with them."]}, "run_times": {"this_property": ["r²SCAN DFPT Γ-point phonons, permittivity and Born charges with their ground state (4 atoms, 9×9×9 k-mesh, further k-points of its own for the field's response): 42 s on 4 vCPUs (Intel Xeon).", "r²SCAN single point with band energies, 5 runs (4 atoms, 432 k-points): from 6 s (bands at 6 k-points) to 8 s (bands at 56 k-points) on 4 vCPUs (Intel Xeon), summing to 34 s.", "Together these used 5.1 vCPU-minutes."]}}